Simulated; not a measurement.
{"formula": "BaAgAs", "space_group": "P-6m2", "property": "dielectric response", "method": {"name": "r²SCAN perturbation theory for the field, and r²SCAN+rVV10 finite displacements for the vibrations, at 0 K", "program": "dft"}, "notes": ["The indices and the reflectance, at normal incidence, hold well below the gap and above the vibrations, and the polarisability is by Clausius and Mossotti's relation. A single permittivity is a mean over directions, and the single index and the reflectance follow from the mean electronic permittivity. The principal indices are listed lowest first, and the birefringence is their spread.", "Tensors have x along a and y in the plane of a and b, and a Born tensor is that of the atom at its site's listed position, with a row for each direction of the field. An element's sites are numbered in the structure's order.", "The listed frequencies are harmonic, at Γ and transverse, with each degenerate set given once. Stability away from Γ wasn't calculated.", "The static permittivity is for a cell that keeps its shape, so it leaves out any part from a piezoelectric strain."], "caution": "Some of these results are doubtful; see the notes after them.", "structure": {"cell": {"a": 4.594, "c": 13.46}, "sites": [["Ba", "1a", 0, 0, 0], ["Ba", "2g", 0, 0, 0.3342], ["Ag", "1d", "1/3", "2/3", 0.5], ["Ag", "2i", "2/3", "1/3", 0.1669], ["As", "1f", "2/3", "1/3", 0.5], ["As", "2h", "1/3", "2/3", 0.1696]], "relaxed_in": "r²SCAN+rVV10", "starting_structure": "a calculated one from the Alexandria database"}, "values": {"static_permittivity": 21.7, "electronic_permittivity": 12.6, "ionic_permittivity": 9.07, "refractive_index": 3.56, "principal_refractive_indices": [2.87, 3.854, 3.854], "birefringence": 0.984, "reflectance_below_the_gap": 0.315, "electronic_polarisability_Å3_per_formula_unit": 15.6, "static_permittivity_tensor": [[22.1, 0, 0], [0, 22.1, 0], [0, 0, 20.9]], "electronic_permittivity_tensor": [[14.9, 0, 0], [0, 14.9, 0], [0, 0, 8.24]], "born_charges_e": [{"site": "Ba1", "mean": 2.52, "tensor": [[2.13, 0, 0], [0, 2.13, 0], [0, 0, 3.29]]}, {"site": "Ba2", "mean": 2.66, "tensor": [[2.45, 0, 0], [0, 2.45, 0], [0, 0, 3.06]]}, {"site": "Ag1", "mean": 0.74, "tensor": [[1.22, 0, 0], [0, 1.22, 0], [0, 0, -0.24]]}, {"site": "Ag2", "mean": 0.69, "tensor": [[1.27, 0, 0], [0, 1.27, 0], [0, 0, -0.48]]}, {"site": "As1", "mean": -3.36, "tensor": [[-3.64, 0, 0], [0, -3.64, 0], [0, 0, -2.8]]}, {"site": "As2", "mean": -3.29, "tensor": [[-3.58, 0, 0], [0, -3.58, 0], [0, 0, -2.71]]}], "infrared_active_frequencies_cm-1": [50, 69, 77, 81, 94, 98, 105, 137, 162, 167], "permittivity_that_each_adds": [0.0, 0.04, 2.27, 0.02, 2.08, 0.0, 1.92, 0.0, 2.75, 0.01], "other_optical_frequencies_cm-1": [47, 71, 83, 100, 138, 162], "highest_polar_longitudinal_frequency_cm-1": 185}, "ground_state": {"method": "r²SCAN+rVV10", "program": "dft", "energy_above_hull_meV_per_atom": 9, "magnetic_order": "none"}, "notes_on_the_results": {"notes": ["The least direct gap is only 0.37 eV in r²SCAN+rVV10, whose gaps are usually too narrow, so the electronic permittivity and the figures that grow with it may be too large. In our tests r²SCAN's ε∞ was 7% above measurement in GaAs, but 29% in Cu₂O, whose band edge has d states.", "Of the 9.07 that the ions add to the mean permittivity, 2.75 comes from the vibration at 162 cm⁻¹ (kinetic energy 66% As and 33% Ag), 2.27 from that at 77 cm⁻¹ (65% As and 33% Ag) and 2.08 from that at 94 cm⁻¹ (56% Ba, 33% Ag and 10% As). The polar vibrations' mean frequency, weighted by what each adds and taken over inverse squares, is 100 cm⁻¹.", "The lowest optical vibration's kinetic energy is 39% Ba, 38% Ag and 22% As, and the highest one's 69% As and 31% Ag.", "With so narrow a gap the electronic permittivity can be far off.", "The remaining notes are on the crystal's structure and ground state.", "The crystal lies 9 meV per atom above another structure of this formula, a measured one (COD 7209304) in space group P6_3/mmc.", "In r²SCAN+rVV10, a gap as narrow as this crystal's is often half the real one, or less."], "on_the_method": {"known_error": "In our tests against measurements, in r²SCAN, electronic permittivities over 5, in transition metals' compounds, were typically 16% too high (12 crystals), and static ones from 20 to 40 were 16% off (20, mostly measured at room temperature)."}}, "run_times": {"this_property": ["r²SCAN+rVV10 finite-difference Γ-point phonons with their ground state (9 atoms, 192 k-points): 2.0 min on 16 vCPUs (Intel Xeon).", "r²SCAN DFPT permittivity and Born charges with their ground state (9 atoms, 192 k-points, 507-point k-mesh for the density and further k-points of its own for the field's response): 1.9 min on 16 vCPUs (Intel Xeon).", "Together these used 63 vCPU-minutes."]}}